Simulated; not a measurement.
{"formula": "CsSb(PO4)2", "space_group": "P-3", "property": "relaxed structure and formation energy", "method": {"name": "r²SCAN", "program": "dft", "known_error": "On oxides and halides in our tests, it missed measured formation enthalpies by 0.07 eV per atom and volumes by 1% on average. Its competing phases and elements may have used any of our builds. Put on one zero, their energies agreed within 0.13 meV per atom in nine of ten, but about one magnetic run in fifty ended in another state."}, "notes": ["A learned potential took the relaxation's first steps, and DFT finished it. No distortion of lower symmetry was looked for, except any that an order of spins or orbitals brings, so the crystal may be unstable against one.", "The values with spin–orbit coupling rest on a further run, with no atom moved. All the others leave it out.", "The hull is built from a list of measured and predicted phases of these elements, in the same method. Most of those were relaxed by a learned potential and then loosely by DFT, which in a few left the potential's cell as it was.", "A label such as O1 counts that element's sites, in the structure's order.", "The formation energy is relative to bcc Cs, rhombohedral Sb, black P (measured enthalpies usually start from red P or else from white P, which lies higher) and O₂ molecules.", "Our list of phases has no other structure of this formula, so none was compared.", "The gap in r²SCAN is typically 20 to 30% too narrow, by our tests."], "values": {"formation_energy_eV_per_atom": -2.189, "energy_above_hull_meV_per_atom": 0, "cohesive_energy_eV_per_atom": 4.92, "band_gap_eV": 4.1, "gap_is_direct": false, "least_direct_gap_eV": 4.22, "density_g_per_cm3": 3.91, "volume_Å3_per_atom": 15.74, "magnetic_order": "none", "formation_energy_with_spin_orbit_eV_per_atom": -2.185, "band_gap_with_spin_orbit_eV": 4.09, "least_direct_gap_with_spin_orbit_eV": 4.21, "dimensions_of_bonding": 3, "is_polar": false, "nearest_neighbours_Å": {"P–O": 1.48, "Sb–O": 1.96, "Cs–O": 3.14}, "neighbours": {"Cs": "6 O at 3.14 Å [CsO₆ octahedron, angles 79 to 101°; 6 more O at 3.81 Å]", "Sb": "6 O at 1.96 Å [SbO₆ octahedron]", "P": "4 O (1 at 1.48 and 3 at 1.56 Å)", "O1": "1 P at 1.48 Å and 3 Cs at 3.14 Å", "O2": "1 P at 1.56 Å and 1 Sb at 1.96 Å (P–O–Sb 138°)"}, "lowest_mixture_of_other_formulas": [{"formula": "SbO(PO4)", "space_group": "C2/c", "share_of_atoms": 0.583, "formation_energy_eV_per_atom": -1.939, "structure_is_from": "the Materials Project"}, {"formula": "CsPO3", "space_group": "P2_1/c", "share_of_atoms": 0.417, "formation_energy_eV_per_atom": -2.452, "structure_is_from": "the Materials Project"}], "energy_above_that_mixture_meV_per_atom": -36}, "measured": ["Measured at 293 K: a = 4.825 Å and c = 9.226 Å (Oyetola et al., European Journal of Solid State and Inorganic Chemistry 25, 259, 1988; COD 4030181). The relaxed volume is 1.6% larger. In the measured cell, the relaxed fractional coordinates put every atom within 0.01 Å of its measured place.", "Measured: volume 15.50 Å³/atom (293 K, diffraction)."], "structure": {"cell": {"a": 4.851, "c": 9.269}, "sites": [["Cs", "1a", 0, 0, 0], ["Sb", "1b", 0, 0, 0.5], ["P", "2d", "1/3", "2/3", 0.3123], ["O", "2d", "1/3", "2/3", 0.1528], ["O", "6g", 0.0551, 0.3498, 0.3745]], "relaxed_in": "r²SCAN", "before_relaxation": {"source": "a measured one from the Crystallography Open Database", "space_group": "P-3", "cell": {"a": 4.825, "c": 9.226}, "sites": [["Cs", "1a", 0, 0, 0], ["Sb", "1b", 0, 0, 0.5], ["P", "2d", "1/3", "2/3", 0.3119], ["O", "2d", "1/3", "2/3", 0.152], ["O", "6g", 0.056, 0.351, 0.3754]]}}, "notes_on_the_results": {"notes": ["Through its 6 O, Sb shares corners with 6 P. Through its 4 O, P shares corners with 3 Sb. That count leaves out Cs.", "The relaxed crystal is itself among the listed phases, one from the Materials Project, and the Materials Project or the COD lists a sample in its space group.", "No moments survive from a start with parallel spins.", "The band gap is indirect, from A to Γ. The least direct gap lies at a point near k = (0, 0, 0.33). Here k is in the reciprocal axes of the conventional cell."]}, "run_times": {"relaxation_and_ground_state": ["r²SCAN single point, 3 runs (12 atoms): from 6 s (36 k-points) to 11 s (243 k-points) on 4 vCPUs (AMD EPYC), summing to 28 s.", "r²SCAN relaxation (12 atoms, 75 k-points, 6 steps): 10 s on 4 vCPUs (AMD EPYC).", "r²SCAN single point with band energies, 2 runs (12 atoms, 75 k-points): 8 s (bands at 28 k-points) and 10 s (bands at 71 k-points) on 4 vCPUs (AMD EPYC).", "r²SCAN+SOC single point with band energies (12 atoms, 36 k-points, bands at 11 k-points): 6 s on 16 vCPUs (AMD EPYC).", "Together these used 5.3 vCPU-minutes."]}}